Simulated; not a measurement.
{"step": "PO* → O* + P*", "face": "PtSi(011)", "about": "Part of a survey of atoms and small clusters of C, B, Si and P, some with N or O, which a precursor or co-reactant might leave in the thermal atomic layer deposition of PtSi on itself. The slab was cut from the crystal at rev-vdW-DF2's lattice (a = 5.657, b = 3.626, c = 5.967 Å), and is 8.2 Å thick, with its lowest 50% of atoms held and Si outermost. In rev-vdW-DF2 it had the lowest surface energy of 37 endings of 9 low-index faces that aren't polar, each in its smallest cell, at chemical potentials midway between those of the film's equilibria with its two neighbouring solids. In rev-vdW-DF2's tests of this slab with Cl, CO and an adatom, a finer k-mesh than the energies' moved an energy of adsorption by up to 0.02 eV (1.4%), and more held layers by 0.11 eV (9.7%), where the percentages are of those energies' mean size.", "method": "Plane-wave PAW DFT in our DFT code. rev-vdW-DF2 made the structures and vibrations, from starts that learned potentials proposed, and r²SCAN+rVV10, optB88-vdW and RPBE are single points on those structures. optB88-vdW is close kin to rev-vdW-DF2, so their agreement shows little, and RPBE has no dispersion, so it binds large fragments too weakly. A star marks what is adsorbed. Each fragment is alone in its cell on a clean face, where a film that grows is crowded and rough. Energies are electronic, with no zero-point energy unless they say so. The slab is Pt48Si48, with its lowest 48 atoms held, in a cell of 1.58 nm² by 22.5 Å, with a dipole correction. Its k-mesh is 2×2 shifted for structures and 2×2 shifted for energies, which are extrapolated from a Gaussian smearing of 0.2 eV. Each energy had a search for lower electronic states. rev-vdW-DF2's also tested for a magnet, and the other methods have spin only where it found one. Wavenumbers are with the slab held still, so by the reduced mass the stretch of a bond to one of its atoms is too low, by up to about half where that atom is much the lighter. Reactants and products are each at their lowest found, and apart, from runs that aren't among those timed here. Atoms count as bonded within 1.22 times the sum of their covalent radii plus 0.1 Å, and hollows of different stacking aren't told apart.", "search": "The learned potential PET-MAD began 18 scans and 40 guesses with the bonds half made, and refined the lowest, which it also tried at 24 other places. Another learned potential climbed from 32 copies of the lowest tops. DFT tried 3 of the lowest paths, and a lower one may exist. Moves between sites and conformers are taken to be faster than the step. One calculator jumped between all these structures, which is the likely cause of any warning on its trajectory's energy.", "known_errors": ["Against 15 barriers of small molecules on Ru, Rh, Ir and NiAl, derived from measurements (three are those of functionals that match molecular beams, one of them RPBE), the mean absolute error was 0.41 eV (46% of the mean size) in rev-vdW-DF2, 0.50 (55%) in r²SCAN+rVV10, 0.35 (39%) in optB88-vdW and 0.16 (18%) in RPBE. On average rev-vdW-DF2 put the 7 from the gas 0.56 eV (77%) too low, the 5 splittings on the surface 0.29 eV (31%) too low and the 3 recombinations 0.28 eV (22%) too high. In rev-vdW-DF2, 29 differences between them of over 0.2 eV (0.87 on average) were 58% off, and 86% had the right sign. So rev-vdW-DF2 missed our pass mark (0.2 eV and 25%, with differences under 50% off and 85% right in sign). RPBE met it. Trends between faces are barely tested. No measured case had a halogen, a precursor or a large ligand, or was on Mo or a silicide.", "No measured case had B, Si, P, a bare cluster or a C–C scission, and the error in an energy of formation grows with each atom.", "A random 162 steps were searched again on PET-MAD alone, about three times as hard and from another seed. In rev-vdW-DF2 its top was over 0.1 eV lower (about 14% of a typical barrier) in 24, and that much higher in 11. Only 10 of the lower ones were converged saddles that lead to the products, and those were at most 0.5 eV lower.", "As a test of the program alone, VASP made r²SCAN+rVV10 single points on the same structures for 1099 steps of smaller fragments without spin. Its barriers differed from our DFT code's by a mean 0.004 eV (0.6% of their mean size), and by at most 0.03."], "outcome": "The top is a saddle that was converged on DFT's forces, with a negative curvature along its mode. DFT relaxations from its two sides gave the structures before and after it. Those could stop at 0.05 eV/Å, so either may be a shelf and no true minimum.", "top_above_the_reactants_eV": {"rev-vdW-DF2": 1.01, "r²SCAN+rVV10": 1.15, "optB88-vdW": 0.99, "RPBE": 1.03, "range": "0.16 eV, 15% of their mean size (0.16 eV without RPBE)"}, "reaction_energy_eV": {"rev-vdW-DF2": 0.62, "r²SCAN+rVV10": 0.67, "optB88-vdW": 0.53, "RPBE": 0.68, "range": "0.15 eV, 24% of their mean size (0.14 eV without RPBE)", "signs": "agree"}, "rates": {"about": "By transition-state theory, at kT/h over the highest in free energy of the top and the two sides, with no tunnelling, diffusion or count of equivalent paths. Where two fragments meet, a constant is per site, and is to be multiplied by both coverages. The adsorbate's atoms vibrate harmonically on a rigid slab, with imaginary modes and those under 50 cm⁻¹ raised to that, which understates the entropy of what is loosely bound.", "°C": [200, 300, 400], "forward": {"rev-vdW-DF2_zero_point_change_to_the_top_eV": -0.03, "rev-vdW-DF2_prefactor_over_the_top_at_300_°C_per_s": "1.0e+13", "log10_rate_constant_per_s": {"rev-vdW-DF2": [2.5, 4.4, 5.7], "r²SCAN+rVV10": [1.0, 3.2, 4.7], "optB88-vdW": [2.7, 4.6, 5.9], "RPBE": [2.4, 4.3, 5.6], "range": [1.7, 1.4, 1.2], "range_without_RPBE": [1.7, 1.4, 1.2]}}, "backward": {"rev-vdW-DF2_zero_point_change_to_the_top_eV": -0.02, "rev-vdW-DF2_prefactor_over_the_top_at_300_°C_per_s": "1.1e+13", "log10_rate_constant_per_s": {"rev-vdW-DF2": [9.1, 9.8, 10.3], "r²SCAN+rVV10": [8.1, 9.0, 9.6], "optB88-vdW": [8.4, 9.3, 9.9], "RPBE": [9.6, 10.2, 10.7], "range": [1.5, 1.2, 1.1], "range_without_RPBE": [1.0, 0.8, 0.7]}}}, "in_rev-vdW-DF2": {"apart": {"PO*": "O to 1 Si; P to 1 Pt and 2 Si", "O*": "O to 2 Si", "P*": "P to 2 Pt and 1 Si"}, "along_the_path": {"before": {"eV_against_the_top_on_the_structures_mesh": -0.9, "parting_O1–P2_Å": 1.69, "bonded": "O to 1 Si; P to 1 Pt and 2 Si"}, "top": {"eV_against_the_top_on_the_structures_mesh": 0.0, "parting_O1–P2_Å": 2.48, "bonded": "O to 1 Si; P to 2 Pt and 1 Si"}, "after": {"eV_against_the_top_on_the_structures_mesh": -0.24, "parting_O1–P2_Å": 3.62, "bonded": "O to 1 Si; P to 2 Pt and 1 Si"}}, "at_the_top": {"bonds_to_the_slab_Å": {"O1–Si(s)": [1.58], "P2–Si(s)": [2.22], "P2–Pt(s)": [2.43, 2.74]}, "bader_charge_e": -1.48, "bader_charges_e": {"O1": -1.34, "P2": -0.14}, "work_function_eV": {"clean": 5.07, "with_it": 5.36}, "d_band_centre_of_the_bonded_atoms_when_clean_eV": -3.4, "largest_move_of_a_slab_atom_Å": 0.18, "wavenumbers_cm-1": "207i 148 157 220 348 784", "structure_Å": "O1 0.00 0.00 1.50; P2 0.81 2.30 1.04; Si(s) 0.17 -0.63 0.06; Pt(s) 0.31 1.61 -1.24; Pt(s) 1.76 4.03 -0.84; Si(s) 2.71 1.75 0.03"}}, "notes_on_the_results": {"doubts": ["O* moves an atom of the slab by 1.6 Å, so it doesn't simply lie on the face as that was cut."]}, "run_times": ["a search for a fragment's poses with the learned potential PET-MAD (98 atoms): 164 s on 16 vCPUs (AMD EPYC).", "a search for a step's saddles with the learned potential PET-MAD (98 atoms): 349 s on 16 vCPUs (AMD EPYC).", "rev-vdW-DF2 search for a saddle and its ends in our DFT code, with the learned potential PET-MAD choosing the steps (98 atoms): 1,143 s on 16 vCPUs (AMD EPYC).", "rev-vdW-DF2 relaxation of a slab in our DFT code (96 atoms): 43 s on 16 vCPUs (AMD EPYC).", "rev-vdW-DF2 single point on a slab in our DFT code, with a search for lower electronic states, 3 runs (96 to 98 atoms): 43 to 523 s each on 16 vCPUs (AMD EPYC, Intel Xeon).", "r²SCAN+rVV10 single point on a slab in our DFT code, with a search for lower electronic states, 2 runs (96 to 98 atoms): 204 to 390 s each on 16 vCPUs (AMD EPYC, Intel Xeon).", "optB88-vdW single point on a slab in our DFT code, with a search for lower electronic states, 2 runs (96 to 98 atoms): 44 to 54 s each on 16 vCPUs (AMD EPYC).", "RPBE single point on a slab in our DFT code, with a search for lower electronic states, 2 runs (96 to 98 atoms): 31 to 36 s each on 16 vCPUs (AMD EPYC, Intel Xeon).", "searches for saddles and their ends with a learned potential, and not DFT (98 atoms): 20 s on one shared H100.", "rev-vdW-DF2 force constants of an adsorbate by finite differences in our DFT code (98 atoms): 470 s on 16 vCPUs (Intel Xeon)."]}